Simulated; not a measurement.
{"formula": "Cs5NaAs2", "space_group": "P6_3/mmc", "property": "orbital make-up of the electronic states", "method": {"name": "r²SCAN+rVV10, with Löwdin's projections of the states", "program": "our DFT code", "known_error": "In our tests on 61 crystals, our DFT code and VASP agreed within 0.05 eV on a centre and 1 point on a share nine times in ten, but another choice of orbitals often changes a share by 10 to 60% of itself, and typically moves a centre by 0.1 eV, or by 0.3 for an early metal's d and 0.7 for a metal's p."}, "notes": ["Our DFT code projects the states on free atoms' orbitals, made orthogonal by Löwdin's method, and our own script averages over energy, so counts and shares are approximate.", "A shell's centre is the mean energy of the middle 80% of its filled states, over all its element's atoms, and its marks are the means around their 10% and 90% points. Its count includes its share of the bonds, so a formally empty shell has one too.", "Energies are from the valence-band top, and states are counted down to −17 eV. A shell may have gaps between its marks, so its centre is a mean and needn't be a level. Weight in a distant band can pull a mark far out, and the centre too.", "The shares of the highest filled and the lowest empty state are means over any states that are degenerate with them. Those within 0.3 eV can differ, since a flatter band nearby can outweigh that state.", "The empty d shell of Cs isn't projected on, so the other atoms' shares take in part of that weight.", "These states are calculated without spin–orbit coupling, which would split Cs 5p."], "caution": "Some of these results are doubtful; see the notes after them.", "structure": {"cell": {"a": 6.326, "c": 21.077}, "sites": [["Cs", "2c", "1/3", "2/3", 0.25], ["Cs", "4e", 0, 0, 0.1253], ["Cs", "4f", "1/3", "2/3", 0.0525], ["Na", "2d", "1/3", "2/3", 0.75], ["As", "4f", "1/3", "2/3", 0.62]], "relaxed_in": "r²SCAN+rVV10", "starting_structure": "a calculated one from the Alexandria database"}, "values": {"filled_shells": {"Cs 5p": {"electrons_per_atom": 6.0, "centre_eV": -9.98, "lower_mark_eV": -10.7, "upper_mark_eV": -9.3}, "As 4s": {"electrons_per_atom": 1.8, "centre_eV": -8.51, "lower_mark_eV": -9.9, "upper_mark_eV": -8.3}, "As 4p": {"electrons_per_atom": 4.7, "centre_eV": -0.46, "lower_mark_eV": -1.0, "upper_mark_eV": -0.1}}, "shares_within_0.3_eV_of_the_valence_band_top_percent": {"As 4p": 86, "the rest": 13}, "shares_within_0.3_eV_of_the_conduction_band_bottom_percent": {"As 4p": 17, "As 4s": 10, "the rest": 73}, "shares_of_the_highest_filled_state_percent": {"As 4p": 86, "the rest": 14}, "shares_of_the_lowest_empty_state_percent": {"As 4s": 12, "As 4p": 8, "the rest": 80}}, "ground_state": {"method": "r²SCAN+rVV10", "program": "our DFT code", "energy_above_hull_meV_per_atom": 29, "magnetic_order": "none"}, "notes_on_the_results": {"notes": ["The highest energy at which Cs 5p holds most of the states is −9.31 eV, and the next band begins 0.55 eV above that.", "The rest of the states lies in shells that aren't named, such as most elements' outer s, or in no orbital, as between the atoms. At the conduction-band bottom it is so large that the named shells are a poor description. Most metals' empty p shells aren't projected on, so their neighbours' counts and shares take in part of that weight.", "The remaining notes are on the crystal's structure and ground state.", "In r²SCAN+rVV10, a gap as narrow as this crystal's is often half the real one, or less."]}, "run_times": {"this_property": ["Our DFT code, r²SCAN+rVV10 single point with density of states (16 atoms, 108 k-points, 300-point k-mesh for the density of states): 48 s on 16 vCPUs (Intel Xeon)."]}}